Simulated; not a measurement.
{"formula": "Au4Ga2Sn", "space_group": "R-3m", "property": "plasma frequency and Fermi velocity", "method": {"name": "r²SCAN", "program": "The DFT code and BoltzTraP2 26.3.1", "known_error": "In our tests on 28 metals, its plasma frequencies missed the measured ones by 13% in the median and were mostly too high, most of all in the magnets Fe and FeSn, at 1.7 and 2.6 times the measured."}, "notes": ["BoltzTraP2 interpolated the bands from 1118 irreducible k-points. The sums over the Fermi surface are at 300 K, without spin–orbit coupling. The plasma frequency is Drude's, unscreened. All electrons are taken to have one mean free path λ, which isn't calculated. Correlations that make electrons heavier are left out."], "structure": {"cell": {"a": 4.241, "c": 27.56}, "sites": [["Au", "6c", 0, 0, 0.1061], ["Au", "6c", 0, 0, 0.3861], ["Ga", "6c", 0, 0, 0.201], ["Sn", "3a", 0, 0, 0]], "relaxed_in": "r²SCAN", "starting_structure": "a calculated one from the Alexandria database"}, "values": {"plasma_frequency_eV": 7.29, "rms_fermi_velocity_1e5_m_per_s": 10.8, "resistivity_times_mean_free_path_1e-16_ohm_m2": 10.3, "lowest_plasma_frequency_eV": 7.03, "highest_plasma_frequency_eV": 7.41, "resistivity_times_mean_free_path_along_best_axis_1e-16_ohm_m2": 10.0, "resistivity_times_mean_free_path_along_worst_axis_1e-16_ohm_m2": 10.9}, "ground_state": {"method": "r²SCAN", "program": "dft", "energy_above_hull_meV_per_atom": 62, "magnetic_order": "none"}, "notes_on_the_results": {"notes": ["The plasma frequency is 7.41 eV in the ab plane and 7.03 along c, with a root mean square of 7.29. On their own k-mesh, these sums have 0.36 states per eV and atom at the Fermi level.", "The resistivity times λ is 10.0 × 10⁻¹⁶ Ω m² in the ab plane and 10.9 along c, with a harmonic mean of 10.3."]}, "run_times": {"this_property": ["r²SCAN single point with band energies, 2 runs (7 atoms, 392 k-points): 12 s (bands at 66 k-points) and 20 s (bands at 169 k-points) on 4 vCPUs (AMD EPYC).", "r²SCAN single point with band energies, 5 runs (7 atoms, 392 k-points): from 10 s (bands at 320 k-points) to 22 s (bands at 1,118 k-points) on 16 vCPUs, summing to 70 s.", "BoltzTraP2, band interpolation and Boltzmann transport, 4 runs (7 atoms, 6 bands): from 12 s (169 irreducible k-points) to 20 s (1,118 irreducible k-points) on 4 vCPUs (Intel Xeon), summing to 65 s.", "Together these used 25 vCPU-minutes."]}}